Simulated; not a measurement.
{"formula": "Ag2ZnI4", "space_group": "Pmn2_1", "property": "surface energy and band edges", "of": {"face": "(0 1 0)", "termination": "2 I, with Zn at 0.29 Å beneath it as cut"}, "method": {"name": "r²SCAN+rVV10 on a slab, with HSE06 for the band edges that are marked so", "program": "dft", "known_error": "In our tests on ten faces, ionisation energies were on average 0.4 eV off in HSE06 and 0.8 in r²SCAN, and up to 1.1 and 1.7 too low (MgO), and seven faces' affinities 0.3 and 0.4 eV off on average, and up to 0.9 and 1.2; the surface energy is untested."}, "notes": ["The band edges are the crystal's own, and leave out the face's states in the gap.", "The cut breaks 3.1 Zn–I (2.63 Å) bonds per nm², for the two new faces together.", "The slab is bare and stoichiometric. A learned potential (PET-OMat) chose its cut and starting positions, from which r²SCAN+rVV10 relaxed it, with its middle held. A reconstruction may have been missed.", "The remaining notes are on the crystal's structure and ground state.", "r²SCAN+rVV10 puts Cu's and Ag's filled d levels too high, so such a compound's gap is typically 1 to 2 eV too narrow, and can close.", "With spin–orbit coupling a gap in r²SCAN+rVV10 is usually too narrow, so it needn't be nearer the real one than the gap without."], "structure": {"cell": {"a": 8.817, "b": 7.617, "c": 7.245}, "sites": [["Ag", "4b", 0.2451, 0.1829, 0], ["Zn", "2a", 0, 0.6758, 0.0072], ["I", "2a", 0, 0.3639, 0.1619], ["I", "2a", 0, 0.6407, 0.6486], ["I", "4b", 0.2525, 0.8264, 0.1117]], "relaxed_in": "r²SCAN+rVV10", "starting_structure": "a calculated one from the Materials Project", "slab": {"atoms": 42, "thickness_A": 22.9, "surface_cell": {"a": 7.25, "b": 8.82, "gamma": 90.0}}}, "values": {"surface_energy_J_per_m2": 0.27, "ionisation_energy_eV": 6.53, "electron_affinity_eV": 4.02, "ionisation_energy_hse06_eV": 6.99, "electron_affinity_hse06_eV": 3.8, "gap_at_face_eV": 2.09, "filled_surface_states_above_valence_top_eV": 0.43, "tensile_surface_stress_averaged_over_directions_N_per_m": 0.3, "outer_atoms_move_out_from_slab_middle_A": {"I": {"least": -0.42, "greatest": 0.75}}}, "ground_state": {"method": "r²SCAN+rVV10", "program": "dft", "energy_above_hull_meV_per_atom": 7, "magnetic_order": "none"}, "notes_on_the_results": {"notes": ["Relaxing forms new Ag–Ag bonds of 3.12 Å.", "The values leave out spin–orbit coupling, which takes the crystal's gap from 2.52 to 2.28 eV, and can move both band edges.", "Another cut of this face gives 0.22 J/m²."]}, "run_times": {"this_property": ["The learned potential PET-OMat, first guess at the structure, which DFT may not use (14 atoms): 9 s on 4 vCPUs (AMD EPYC).", "The learned potential PET-OMat, screening and relaxations of candidate slabs, 3 runs (at most 128 atoms): from 53 s (1 face) to 6.9 min (13 faces) on 16 vCPUs (AMD EPYC), summing to 8.9 min.", "r²SCAN+rVV10 relaxation in a fixed cell, 11 runs (cell with vacuum): from 28 s (42 atoms, 6 k-points, 5 steps) to 4.2 min (56 atoms, 6 k-points, 8 steps) on 16 vCPUs, summing to 17 min.", "r²SCAN+rVV10 single point, 11 runs (cell with vacuum): from 33 s (28 atoms, 9 k-points) to 93 s (56 atoms, 6 k-points) on 16 vCPUs (Intel Xeon), summing to 9.1 min.", "r²SCAN+rVV10 single point, 9 runs: from 32 s (14 atoms, 36 k-points) to 91 s (28 atoms, 9 k-points, cell with vacuum) on 4 vCPUs (Intel Xeon), summing to 10 min.", "r²SCAN+rVV10 single point with band energies, 5 runs (42 atoms, cell with vacuum): from 1.9 min (9 k-points, bands at 16 k-points) to 3.4 min (9 k-points, bands at 20 k-points) on 16 vCPUs (Intel Xeon), summing to 13 min.", "r²SCAN+rVV10 single point with band energies, 2 runs (14 atoms, bands at 1 k-point): 35 s (24 k-points) and 41 s (3×3×3 k-mesh) on 4 vCPUs (Intel Xeon).", "HSE06 single point, 5 runs: from 55 s (14 atoms, 24 k-points) to 2.2 min (28 atoms, 4 k-points, cell with vacuum) on 16 vCPUs (Intel Xeon), summing to 9.0 min.", "Together these used 16 vCPU-hours.", "These runs were for 6 cuts of its faces together."]}}